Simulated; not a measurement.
{"formula": "KPbBr3", "space_group": "R3c", "property": "refractive index and optical absorption", "method": {"name": "r²SCAN+rVV10 by independent particles, moved to HSE06's gap, without excitons, local fields, phonons or spin–orbit coupling", "program": "dft", "known_error": "In our tests on 54 crystals with direct gaps over 1.2 eV, it missed the refractive index measured below the gap by 3% on average, while Abbe numbers were about a quarter too high, and absorption near the edge was often only half the measured."}, "notes": ["If p, d or f levels of Pb form a band edge, spin–orbit coupling mixes them, which can shrink the spread between polarisations.", "The onsets share the error of HSE06's gap. In our tests on 56 compounds of Tl, Pb or Bi, HSE06 without spin–orbit coupling missed the measured gap by 0.5 eV on average, and was usually too wide.", "If this is a halide perovskite, its gap with the coupling is far too narrow: in our tests by 0.5 eV with germanium, and in static cubic cells by 1.1 to 2.1 with tin and 1.5 with lead.", "The remaining notes are on the crystal's structure and ground state.", "Without spin–orbit coupling, the gap in r²SCAN+rVV10 of a halide of Tl or Pb is typically about 10% too narrow.", "With spin–orbit coupling a gap in r²SCAN+rVV10 is usually too narrow, so it needn't be nearer the real one than the gap without."], "caution": "Some of these results are doubtful; see the notes after them.", "values": {"refractive_index_at_long_wavelengths": 1.99, "electronic_permittivity": 3.95, "refractive_index_at_589_nm": 2.09, "refractive_index_at_589_nm_by_polarisation": {"across c": 2.1, "along c": 2.08}, "birefringence_at_long_wavelengths": 0.021, "birefringence_at_589_nm": 0.024, "abbe_number": 12, "onset_of_direct_absorption_at_1_per_μm_eV": 3.28, "onset_above_band_gap_eV": 0.01, "onset_of_direct_absorption_at_10_per_μm_eV": 3.72, "direct_absorption_at_589_nm_per_μm": 0, "efficiency_of_an_ideal_solar_cell_0.5_μm_thick_by_direct_absorption_percent": 2.3}, "structure": {"cell": {"a": 8.018, "c": 20.075}, "sites": [["K", "6a", 0, 0, 0], ["Pb", "6a", 0, 0, 0.2128], ["Br", "18b", 0.0617, 0.3541, 0.2856]], "relaxed_in": "r²SCAN+rVV10", "starting_structure": "a calculated one from the Alexandria database"}, "ground_state": {"method": "r²SCAN+rVV10", "program": "dft", "energy_above_hull_meV_per_atom": 41, "magnetic_order": "none"}, "notes_on_the_results": {"notes": ["Every transition is moved up by 0.32 eV, which makes the least direct gap 3.27 eV, as in HSE06. That is also its band gap.", "The transition across r²SCAN+rVV10's least direct gap, at Γ, is allowed: its Kane energy 2|p|²/m is 4.58 eV, as a mean over polarisations (6.9 across c and 0.00 along c). That is summed over the 2 transitions within about 0.03 eV of the lowest.", "Some polarisation reaches 1 per μm at 3.27 eV, and at 3.36 eV all of them do, a spread of 0.09 eV. By axis, it is first reached at 3.27 eV across c and 3.36 eV along c.", "Up to 10 eV, the mean ε₂, smoothed by 0.1 eV, has peaks of 4.5 at 4.4 eV, 6.6 at 5.2 eV, 3.8 at 8.8 eV and 3.1 at 9.8 eV.", "Spin–orbit coupling, which is left out, narrows the least direct gap by 1.14 eV, and may move the onsets by as much. The Abbe number would be lower, with the edge so near to blue light. A solar cell's efficiency could be far from this one.", "The remaining notes are on the crystal's structure and ground state.", "Another structure of this formula, one built by analogy in space group Pnma, lies 38 meV per atom below the crystal."]}, "run_times": {"this_property": ["HSE06 single point with band energies (10 atoms, 3×3×3 k-mesh, bands at 1 k-point): 15 s on 16 vCPUs (Intel Xeon).", "r²SCAN+rVV10 single point with independent-particle optics (10 atoms, 4×4×4 k-mesh, 108 bands, k·p interpolation between the k-points): 69 s on 4 vCPUs (Intel Xeon).", "r²SCAN+rVV10 single point with independent-particle optics (10 atoms, 4×4×4 k-mesh, 1 k-point for the optics, 26 empty bands): 54 s on 4 vCPUs (Intel Xeon).", "Together these used 12 vCPU-minutes."]}}